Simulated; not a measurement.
{"formula": "MgTaB4", "space_group": "P6/mmm", "property": "plasma frequency and Fermi velocity", "method": {"name": "r²SCAN", "program": "Our DFT code and BoltzTraP2 26.3.1", "known_error": "In our tests on 28 metals, its plasma frequencies missed the measured ones by 13% in the median and were mostly too high, most of all in the magnets Fe and FeSn, at 1.7 and 2.6 times the measured."}, "notes": ["BoltzTraP2 interpolated the bands from 637 irreducible k-points. The sums over the Fermi surface are at 300 K, without spin–orbit coupling. The plasma frequency is Drude's, unscreened. All electrons are taken to have one mean free path λ, which isn't calculated. Correlations that make electrons heavier are left out."], "structure": {"cell": {"a": 3.038, "c": 7.02}, "sites": [["Mg", "1a", 0, 0, 0], ["Ta", "1b", 0, 0, 0.5], ["B", "4h", "1/3", "2/3", 0.2571]], "relaxed_in": "r²SCAN", "starting_structure": "a calculated one, made by putting other elements into a structure from the Materials Project or the Crystallography Open Database and relaxing it with the learned potential PET-OMat"}, "values": {"plasma_frequency_eV": 5.79, "rms_fermi_velocity_1e5_m_per_s": 6.58, "resistivity_times_mean_free_path_1e-16_ohm_m2": 10.6, "lowest_plasma_frequency_eV": 5.11, "highest_plasma_frequency_eV": 6.1, "resistivity_times_mean_free_path_along_best_axis_1e-16_ohm_m2": 9.49, "resistivity_times_mean_free_path_along_worst_axis_1e-16_ohm_m2": 13.6}, "ground_state": {"method": "r²SCAN", "program": "our DFT code", "energy_above_hull_meV_per_atom": 36, "magnetic_order": "none"}, "repeats": [{"of": "a sum over the Fermi surface", "report": ["Fermi surface at 300 K, on the structure that our DFT code relaxed, by BoltzTraP2 on VASP's bands in r²SCAN without spin–orbit coupling.", "The plasma frequency is 6.10 eV in the ab plane and 5.11 along c, with a root mean square of 5.79. The root-mean-square velocity is 6.59 × 10⁵ m/s. On its own k-mesh and at 300 K, this sum has 0.28 states per eV and atom at the Fermi level.", "With one mean free path for all electrons, the resistivity times that path is 9.50 × 10⁻¹⁶ Ω m² in the ab plane and 13.6 along c, with a harmonic mean of 10.6.", "Each run chooses its own uniform k-mesh, which here has 11,700 points, so part of any difference from another run may be the mesh's."], "run_times": {"this_calculation": ["BoltzTraP2, band interpolation and Boltzmann transport, 3 runs (6 atoms, 1 band): from 5 s (312 irreducible k-points) to 7 s (637 irreducible k-points) on 4 vCPUs (AMD EPYC), summing to 18 s."]}}], "notes_on_the_results": {"notes": ["The plasma frequency is 6.10 eV in the ab plane and 5.11 along c, with a root mean square of 5.79. On their own k-mesh, these sums have 0.28 states per eV and atom at the Fermi level.", "The resistivity times λ is 9.49 × 10⁻¹⁶ Ω m² in the ab plane and 13.6 along c, with a harmonic mean of 10.6."]}, "run_times": {"this_property": ["Our DFT code, r²SCAN single point with band energies, 5 runs (6 atoms, 1,014 k-points): from 8 s (bands at 320 k-points) to 14 s (bands at 637 k-points) on 4 vCPUs (Intel Xeon), summing to 56 s.", "BoltzTraP2, band interpolation and Boltzmann transport, 3 runs (6 atoms): from 7 s (1 band, 108 irreducible k-points) to 8 s (2 bands, 637 irreducible k-points) on 4 vCPUs (AMD EPYC), summing to 23 s.", "Together these used 5.3 vCPU-minutes."]}}